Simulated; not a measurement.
{"formula": "BaMoO3", "space_group": "C222_1", "property": "lattice thermal conductivity", "of": {"temperature_K": 300}, "method": {"name": "the phonons' Boltzmann equation with three-phonon, four-phonon and isotope scattering but none by spins, and wave-like tunnelling between branches, on forces from r²SCAN+U", "program": "The DFT code, phono3py 4.13 and FourPhonon 1.3, with our own scripts for the force constants", "known_error": "Our test against measurement left out runs that failed such a check."}, "notes": ["The crystal is taken as perfectly ordered, and any mixing of its elements on one kind of site, as in a solid solution, would usually lower the conductivity, and greatly if their masses differ widely.", "The forces are those of the antiferromagnetic state that was calculated, at 0 K. Heat that the spins carry is left out, and so is their scattering of phonons. That scattering would lower the lattice's part, above all where the spins are disordered. In our test at 300 K, MnF₂, MnO and MnTe, and NiO and Fe₂O₃ with a U, came out at 0.7 to 1.4 times their measured conductivities, but Cr₂O₃ at 3.4 times.", "An element's sites are numbered in the order in which the structure lists them.", "Wavevectors q are in the reciprocal axes of the conventional cell. After ≡ comes the shortest equivalent one.", "The remaining notes are on the crystal's structure and ground state.", "The gap in r²SCAN+U may be too narrow, but a U on Mo or W can also open a gap in a crystal that is really a metal.", "r²SCAN+U can choose the wrong magnetic order, or give one to a crystal that really has none.", "With a U, an order of the d orbitals can distort a crystal far more than it really does."], "caution": "Some of these results are doubtful; see the notes after them.", "structure": {"cell": {"a": 5.899, "b": 10.099, "c": 9.685}, "sites": [["Ba", "4a", 0.0025, 0, 0], ["Ba", "4b", 0, 0.6729, 0.25], ["Mo", "8c", 0.0001, 0.3361, 0.3862], ["O", "4a", 0.5036, 0, 0], ["O", "4b", 0, 0.182, 0.25], ["O", "8c", 0.2337, 0.4132, 0.2568], ["O", "8c", 0.247, 0.2509, 0.0056]], "relaxed_in": "r²SCAN+U (U = 2.7 eV on Mo)", "starting_structure": "a calculated one from the Open Quantum Materials Database"}, "values": {"conductivity_W_per_m_K": null}, "ground_state": {"method": "r²SCAN+U", "program": "dft", "energy_above_hull_meV_per_atom": 73, "magnetic_order": "antiferromagnetic"}, "notes_on_the_results": {"notes": ["The conductivity isn't settled, since the fitted force constants miss the cubic forces by 33.8%, where the limit is 25%. That is a failure of the fit, which in a magnet or a metal can come of the electrons changing their state as the atoms move.", "The solution itself came to 1.45 W/(m K), as a mean over directions. That and the figures below may be far off, and count as no values. The force constants were fitted to the forces in 34 randomly displaced supercells, with Born charges found by perturbation theory with PBEsol+U, on the crystal as relaxed in that, with a U of 4.38 eV on Mo.", "By direction, the solution came to 1.44 W/(m K) along a, 1.44 along b and 1.47 along c.", "The heat capacity is 2.36 MJ/(m³ K). In displacements as large as classical thermal motion's, the cubic forces are 19% of the harmonic ones. The strongest bonds set that figure, which says little of a loosely held atom. Over all the modes, most of which carry little heat, the phonons' widths are on average 4.4% of their frequencies. Four-phonon collisions make 15% of the scattering of those that carry the heat.", "Half of the heat is carried by phonons below 83 cm⁻¹, and nine tenths below 381, in a spectrum that reaches 721. Half is carried by free paths of over 2.7 nm, in modes that hold 4.1% of the heat capacity. Half is carried by phonons that are faster than 1.9 km/s, and half by those that live longer than 1.7 ps. These medians follow whichever modes still carry the heat, so more scattering can raise them.", "By frequency, in steps of 50 cm⁻¹ from zero, the shares of the heat are 29, 25, 17, 7, 5, 4, 3, 1, 4 and 2%, with 3% above 500. By branch, counted from the lowest at each wavevector, the first 6 carry 12, 9, 15, 4, 4 and 3%, and the other 54 together 54%.", "These are the 8 modes with the largest shares of the heat on this mesh of 350 wavevectors, each with its number of equivalent wavevectors, its frequency, speed and lifetime, and their joint share: branch 3 at q = (0, 1/5, 0), ×2, 34 cm⁻¹, 4.8 km/s, 9.6 ps, 2.8%; branch 1 at q = (1/7, 0, 0), ×2, 17 cm⁻¹, 2.4 km/s, 23 ps, 2.2%; branch 1 at q = (0, 0, 1/5), ×2, 14 cm⁻¹, 2.5 km/s, 26 ps, 2.2%; branch 2 at q = (0, 0, 1/5), ×2, 20 cm⁻¹, 2.3 km/s, 29 ps, 2.0%; branch 1 at q = (0, 1/5, 0), ×2, 14 cm⁻¹, 2.2 km/s, 29 ps, 1.8%; branch 1 at q = (1/7, 0, 1/5), ×4, 25 cm⁻¹, 2.3 km/s, 12 ps, 1.5%; branch 2 at q = (1/7, 1/5, 1/5), ×8, 32 cm⁻¹, 2.0 km/s, 8.2 ps, 1.5%; branch 3 at q = (0, 0, 1/5), ×2, 31 cm⁻¹, 3.6 km/s, 8.5 ps, 1.5%. The modes nearest Γ also stand for the longer waves that the mesh misses, so their shares, and those of the lowest frequencies, depend on the mesh.", "It would be 22% higher without four-phonon scattering, the same with one isotope of each element, and the same by relaxation times. Tunnelling between modes gives 27% of it, or 0.39 W/(m K), which is left out of the shares of the heat above. Our own correction for the longest sound waves, which phono3py's mesh samples poorly, gives 7% of the conductivity. In grains of 100 nm, whose walls scatter every phonon, it is 1.35 W/(m K), or 93% as much. That includes 0.39 W/(m K) of tunnelling, which was calculated again with the walls' scattering added to the modes' widths. Of the heat in those grains, tunnelling aside, half is carried below 100 cm⁻¹ and nine tenths below 417, and the lowest three branches carry 30%. Tunnelling isn't calculated again for the mean values without four-phonon scattering and with one isotope of each element, but is held at 0.39 W/(m K).", "By the fitted force constants, the lowest optical mode at Γ is 34 cm⁻¹, moving the atoms mostly along c, with 70% of its kinetic energy on Ba (68% on Ba1), 18% on Mo and 12% on O; and the lowest mode of the waves that double the cell, at the zone-boundary point q = (1, 0, 0) ≡ (0, 1, 0), is 23 cm⁻¹, moving the atoms mostly along c, with 97% of its kinetic energy on Ba (97% on Ba1). Under 40 cm⁻¹ the fit can be off by tens of cm⁻¹, and can hide a weak instability. A mode can be low because its atoms are heavy, so these shares needn't show which atom is held most loosely.", "At 300 K its phonons are strongly damped. Heat then also shifts their frequencies, which is left out, and can change the value by a third or more.", "A separate calculation of its harmonic spectrum, by frozen waves, found no imaginary mode at its own wavevectors.", "The remaining notes are on the crystal's structure and ground state.", "The crystal's relaxation began in space group P6_3/mmc with 20 atoms in the primitive cell, and didn't keep that symmetry.", "The crystal lies 73 meV per atom above another structure of this formula, one built by analogy with a form of SrMoO₃, in space group P4/mmm.", "Another structure of this formula, one from the Materials Project in space group P4/mmm, lies 54 meV per atom below the crystal.", "A U works against bonds between atoms of Mo or W, and favours moments in their place: in our tests with r²SCAN, it removed the pairs of MoO₂'s measured structure, and took the real La₂Mo₂O₇ from 9 to 67 meV per atom above the hull. This crystal has such bonds, so its energy above the hull is probably too high. Here such atoms have moments and lie near enough to bond, so those moments, the structure and any gap may be false."]}, "run_times": {"this_property": ["Drawing of randomly displaced supercells: 4 s on 4 vCPUs (AMD EPYC).", "r²SCAN+U single point, 40 runs (spin-polarised): from 2.0 min (120 atoms, 6 k-points) to 18 min (200 atoms, 4 k-points) on 16 vCPUs (AMD EPYC), summing to 3.7 h.", "PBEsol+U single point, 2 runs (40 atoms, 16 k-points, spin-polarised): 50 to 67 s each on 4 vCPUs (AMD EPYC).", "PBEsol+U search for the lowest filling of the orbitals (40 atoms, 6 k-points, spin-polarised, light settings): 11 min on 4 vCPUs (AMD EPYC).", "PBEsol+U relaxation, 2 runs (40 atoms, spin-polarised): 66 s (72 k-points, 2 steps) and 2.2 min (16 k-points, 15 steps) on 16 vCPUs (AMD EPYC).", "PBEsol+U single point with band energies, 3 runs (40 atoms, 72 k-points, spin-polarised): from 1.7 min (bands at 30 k-points) to 2.9 min (bands at 68 k-points) on 16 vCPUs (AMD EPYC), summing to 6.9 min.", "PBEsol+U DFPT permittivity and Born charges with their ground state (40 atoms, 54 k-points, 96-point k-mesh for the field's response in a reduced basis, spin-polarised): 19 min on 32 vCPUs (AMD EPYC).", "phono3py and FourPhonon, phonon Boltzmann transport with three-phonon scattering and randomly sampled four-phonon processes, after a fit of force constants to given forces (20 atoms, 350 three-phonon q-points): 4.8 min on 16 vCPUs (Intel Xeon).", "Together these used 73 vCPU-hours."]}}